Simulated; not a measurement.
{"material": "amorphous SiO₂/largely crystalline HfO₂ with an oxide layer of 75% B and 25% Sm", "family": "dipole layers between amorphous silica and largely crystalline hafnia", "design": {"dopant": "Sm", "codopant": "B", "share": 75}, "added_cations_1e14_per_cm2": {"B": 5.44, "Sm": 1.81}, "method": "Learned potentials made this structure. NEP89 quenched the two films, and PET-MAD relaxed them, and then, with every mass set to 25 u, melted the middle of the stack at 5000 K, held it at 3200 K for 4.5 ps, cooled it to 1400 K in 9 ps and then to 100 K, and relaxed it. r²SCAN in our DFT code at 500 eV (PAW, Γ point, dipole correction) then relaxed it for up to 12 steps, towards 0.12 eV/Å. Atoms tagged 0 stayed where the potentials put them, and those tagged 2 moved as one body. The undoped stacks' and crystalline oxides' values were calculated beforehand in our DFT code, with the same PAW files. A threshold shift is the vacuum step of a blank, which is the same stack with a layer of HfO₂, less this stack's. The learned potential is poor for open 4f shells, so it melted Y in place of Sm, and only the DFT relaxation tells the two apart. There Sm is trivalent, with its 4f electrons held in the core, so their levels are left out of the gap.", "check_against_measurements": "This method missed its check: for six elements, differences between mean shifts were 0.32 V off, where 0.25 was allowed and predicting no change gives 0.44. That supports a large change's direction, and not its size. The other quantities are unchecked. No measured shift was compared for B. No measured shift was compared for Sm.", "limits": "There is no silicon channel, gate metal or fixed charge, and the layer was put at the interface by hand. The potentials have no explicit long-range electrostatics. PET-MAD's energies favour large dipoles more than r²SCAN's do, so it probably exaggerates differences between layers. The slab's free faces can set its gap. The melt's height is fixed by an assumed volume for each oxide, which the added thickness mostly repeats.", "note": "This is one small glass. Its step scatters from glass to glass by 0.6 to 1.2 V, depending on the layer, so only the mean of many is a prediction. A state's shares are as our DFT code divides it among the atoms, and another division would give other shares.", "caution": "Some of these results are doubtful; see the notes after them.", "zero_of_the_shifts": "The blank only adds HfO₂ to HfO₂, which should shift nothing, yet its vacuum step lies 0.26 ± 0.05 V from that of the stack with no layer, for an unknown cause. So the zero of these shifts is unsure by about that much, and those from the blank were mostly more negative than the measured ones. This layer's mean shift is negative from the blank and positive from the stack with no layer, so the calculation doesn't show which way it moves a threshold.", "threshold_shift_of_all_cells_V": {"mean": -0.208, "standard_error": 0.078, "cells": 127, "mean_from_the_stack_with_no_layer": 0.052}, "r2SCAN": {"vacuum_step_hafnia_less_silica_eV": 0.445, "slab_gap_eV": 3.778, "highest_filled_state_shares": {"O": 0.93, "Si": 0.0, "Hf": 0.04, "B": 0.01, "Sm": 0.01}, "lowest_empty_state_shares": {"O": 0.7, "Si": 0.29, "Hf": 0.0, "B": 0.0, "Sm": 0.0}, "threshold_shift_V": -1.219, "largest_force_left_eV_per_angstrom": 0.256, "dopants": {"B": {"effective_coordination_number": 2.94, "oxygen_bond_angstrom": 1.366, "share_of_its_oxygens_on_Si": 0.41, "share_of_its_oxygens_on_Hf": 0.41}, "Sm": {"effective_coordination_number": 5.36, "oxygen_bond_angstrom": 2.314, "share_of_its_oxygens_on_Si": 0.17, "share_of_its_oxygens_on_Hf": 0.67}}, "Si_O_Si_bridges": 42, "oxygens_on_one_Si": 11, "O_O_bonds": 0}, "structure_from_the_learned_potentials": {"cell_angstrom": [10.5, 10.5, 29.0], "elements": "O O O O O O Si O O O O Si O Si O O O O O O Si Si O O O Si O O Si Si O O Si O O O Si Si O O O Si O Si O Si O O O O O Si Si Si O O Si Si O Si O Si O Si O O O Si O O O Si O O O Hf O O O Hf Hf Hf O O O Hf Hf O O O O O O O O O O O Hf O O Hf O Hf O Hf O O Hf Hf O O Hf O O Hf Hf Hf O O O O O Hf Hf Hf O O O O O O Hf O O O Hf Hf O O Hf Hf O O O O O O O B Sm O B O O B Sm O B B O B O O", "tags": "10001101011011010100010001101011110100110100101110011000110110110010001012112222121121221212222111111221211221212112211222212111121221121112221211111111111111111111", "positions_angstrom": [[1.03, 6.257, 10.458], [0.661, 9.747, 8.275], [6.392, 0.08, 6.01], [7.056, 6.276, 7.9], [7.111, 8.252, 14.953], [6.842, 4.271, 9.913], [3.548, 4.322, 8.521], [7.559, 10.311, 16.202], [1.014, 5.761, 5.652], [1.31, 9.512, 10.83], [5.241, 8.324, 12.99], [2.032, 4.522, 5.951], [3.137, 7.394, 11.374], [6.6, 8.894, 9.967], [0.21, 8.219, 6.157], [10.109, 2.83, 11.835], [8.786, 9.761, 6.999], [3.496, 5.524, 9.575], [6.623, 9.384, 8.424], [3.448, 2.837, 9.169], [7.683, 5.137, 8.83], [4.719, 7.509, 11.742], [4.848, 4.446, 7.552], [6.923, 8.059, 6.074], [3.56, 4.6, 5.299], [0.017, 5.575, 9.437], [2.744, 4.748, 11.875], [0.083, 6.417, 8.063], [1.485, 10.436, 9.528], [8.781, 2.547, 8.024], [8.087, 8.275, 10.202], [10.017, 4.383, 13.604], [10.369, 8.282, 13.535], [5.484, 7.751, 10.315], [0.452, 0.403, 5.896], [7.239, 0.14, 13.549], [10.4, 6.648, 6.453], [6.131, 1.59, 6.577], [0.253, 3.99, 9.56], [7.008, 1.86, 11.503], [1.228, 3.154, 5.502], [10.326, 2.558, 10.275], [7.602, 1.926, 7.136], [0.953, 1.858, 6.463], [9.828, 7.678, 12.086], [5.069, 4.354, 5.945], [8.908, 5.883, 9.966], [7.441, 6.654, 12.261], [6.337, 10.052, 11.022], [2.431, 1.623, 7.072], [10.278, 2.245, 7.517], [7.832, 9.636, 14.674], [6.33, 0.586, 12.262], [3.51, 1.493, 8.264], [5.62, 2.829, 5.625], [5.017, 1.381, 7.73], [6.826, 3.448, 11.389], [4.188, 4.534, 12.592], [8.871, 6.285, 5.967], [2.568, 5.986, 10.831], [0.895, 1.414, 9.933], [7.275, 6.494, 6.308], [5.287, 3.61, 11.882], [8.543, 7.182, 11.289], [2.263, 4.556, 7.563], [8.531, 4.134, 7.892], [8.882, 2.159, 9.584], [10.399, 9.663, 6.829], [6.222, 5.468, 5.553], [3.064, 0.186, 9.074], [1.24, 9.058, 13.177], [7.186, 9.444, 6.889], [0.921, 4.498, 16.347], [4.084, 10.253, 23.689], [5.265, 4.384, 19.243], [4.217, 5.537, 18.085], [9.32, 2.607, 21.687], [7.58, 7.813, 23.643], [7.586, 10.256, 23.692], [5.832, 3.854, 23.271], [9.36, 7.593, 19.161], [7.583, 1.196, 22.166], [9.372, 1.16, 17.984], [0.784, 0.936, 16.118], [4.082, 2.56, 23.639], [0.77, 0.293, 17.909], [4.086, 6.441, 22.166], [9.333, 0.077, 21.878], [2.424, 6.772, 17.938], [4.081, 5.004, 23.697], [0.381, 8.985, 19.01], [2.326, 2.6, 21.686], [0.587, 5.0, 23.701], [9.328, 7.854, 21.686], [5.835, 0.078, 21.874], [9.747, 6.325, 17.61], [0.622, 6.595, 19.959], [4.968, 5.92, 15.189], [2.176, 2.695, 19.632], [7.589, 6.975, 20.012], [7.743, 3.302, 18.597], [5.836, 9.106, 23.264], [5.829, 2.604, 21.683], [6.013, 2.663, 19.535], [7.582, 5.005, 23.701], [9.235, 2.354, 19.526], [3.842, 4.106, 14.109], [0.577, 2.558, 23.642], [9.33, 3.855, 23.276], [5.791, 7.904, 19.483], [5.835, 5.325, 21.882], [5.582, 1.668, 17.834], [7.583, 6.444, 22.171], [2.513, 1.666, 17.924], [2.848, 0.046, 12.26], [2.337, 9.103, 23.264], [0.587, 6.438, 22.169], [9.896, 5.372, 15.358], [2.56, 9.622, 17.934], [2.342, 7.85, 21.679], [7.576, 2.562, 23.644], [4.09, 7.811, 23.637], [9.335, 5.328, 21.889], [2.345, 8.123, 19.416], [4.083, 1.192, 22.164], [0.928, 5.344, 18.232], [2.656, 4.431, 18.946], [3.835, 4.253, 16.453], [0.29, 3.694, 19.253], [0.592, 7.809, 23.636], [0.669, 1.262, 19.961], [2.335, 5.322, 21.879], [9.334, 9.107, 23.269], [6.469, 3.469, 15.382], [4.074, 6.748, 19.993], [0.585, 10.25, 23.695], [6.315, 6.787, 14.003], [4.205, 0.222, 18.414], [7.756, 5.54, 14.925], [2.331, 0.074, 21.875], [0.582, 1.19, 22.169], [2.333, 3.854, 23.272], [4.062, 1.558, 20.007], [5.836, 7.853, 21.679], [5.588, 6.907, 17.855], [7.546, 1.335, 20.158], [4.946, 5.977, 12.421], [8.236, 8.803, 17.981], [4.899, 0.946, 12.84], [1.804, 9.709, 12.121], [2.17, 2.523, 15.75], [9.357, 9.373, 14.211], [4.314, 4.741, 15.274], [8.067, 4.029, 12.267], [0.048, 7.071, 14.562], [3.585, 0.749, 13.214], [7.544, 2.051, 16.743], [6.028, 9.58, 18.01], [9.392, 3.754, 12.606], [7.271, 9.519, 17.398], [3.092, 1.3, 14.314], [7.55, 4.241, 15.384], [8.734, 3.727, 15.946], [4.176, 9.262, 19.786]]}, "structure_after_r2SCAN": {"cell_angstrom": [10.5, 10.5, 29.0], "elements": "O O O O O O Si O O O O Si O Si O O O O O O Si Si O O O Si O O Si Si O O Si O O O Si Si O O O Si O Si O Si O O O O O Si Si Si O O Si Si O Si O Si O Si O O O Si O O O Si O O O Hf O O O Hf Hf Hf O O O Hf Hf O O O O O O O O O O O Hf O O Hf O Hf O Hf O O Hf Hf O O Hf O O Hf Hf Hf O O O O O Hf Hf Hf O O O O O O Hf O O O Hf Hf O O Hf Hf O O O O O O O B Sm O B O O B Sm O B B O B O O", "tags": "10001101011011010100010001101011110100110100101110011000110110110010001012112222121121221212222111111221211221212112211222212111121221121112221211111111111111111111", "positions_angstrom": [[1.067, 6.234, 10.412], [0.661, 9.747, 8.275], [6.392, 0.08, 6.01], [7.056, 6.276, 7.9], [7.193, 8.373, 14.783], [6.835, 4.297, 9.898], [3.548, 4.322, 8.521], [7.953, 10.289, 16.065], [1.014, 5.761, 5.652], [1.29, 9.443, 10.736], [5.221, 8.4, 12.997], [2.032, 4.522, 5.951], [3.138, 7.42, 11.343], [6.68, 8.91, 9.968], [0.21, 8.219, 6.157], [10.152, 2.879, 11.826], [8.786, 9.761, 6.999], [3.535, 5.558, 9.532], [6.623, 9.384, 8.424], [3.448, 2.837, 9.169], [7.683, 5.137, 8.83], [4.706, 7.598, 11.745], [4.848, 4.446, 7.552], [6.923, 8.059, 6.074], [3.56, 4.6, 5.299], [0.037, 5.551, 9.42], [2.802, 4.758, 11.805], [0.083, 6.417, 8.063], [1.486, 10.436, 9.504], [8.781, 2.547, 8.024], [8.129, 8.191, 10.077], [10.162, 4.661, 13.394], [10.448, 8.346, 13.366], [5.472, 7.884, 10.328], [0.452, 0.403, 5.896], [7.263, 0.365, 13.598], [10.4, 6.648, 6.453], [6.131, 1.59, 6.577], [0.276, 3.969, 9.521], [7.106, 1.943, 11.452], [1.228, 3.154, 5.502], [10.345, 2.559, 10.277], [7.602, 1.926, 7.136], [0.953, 1.858, 6.463], [9.908, 7.633, 11.969], [5.069, 4.354, 5.945], [8.932, 5.841, 9.951], [7.436, 6.741, 12.195], [6.667, 10.059, 11.059], [2.431, 1.623, 7.072], [10.278, 2.245, 7.517], [7.964, 9.722, 14.511], [6.456, 0.668, 12.207], [3.51, 1.493, 8.264], [5.62, 2.829, 5.625], [5.017, 1.381, 7.73], [6.898, 3.521, 11.389], [4.242, 4.591, 12.531], [8.871, 6.285, 5.967], [2.602, 6.008, 10.791], [0.906, 1.401, 9.945], [7.275, 6.494, 6.308], [5.367, 3.671, 11.878], [8.583, 7.167, 11.229], [2.263, 4.556, 7.563], [8.531, 4.134, 7.892], [8.905, 2.155, 9.577], [10.399, 9.663, 6.829], [6.222, 5.468, 5.553], [3.064, 0.186, 9.074], [1.358, 9.061, 13.064], [7.186, 9.444, 6.889], [1.146, 4.605, 16.062], [4.424, 10.285, 23.379], [5.618, 4.426, 18.944], [4.568, 5.606, 17.823], [9.66, 2.638, 21.377], [7.92, 7.845, 23.333], [7.926, 10.287, 23.382], [6.171, 3.886, 22.961], [9.692, 7.612, 18.983], [7.923, 1.227, 21.856], [9.719, 1.231, 17.666], [1.062, 0.798, 15.808], [4.422, 2.592, 23.328], [1.08, 0.282, 17.642], [4.426, 6.472, 21.856], [9.673, 0.108, 21.568], [2.764, 6.816, 17.634], [4.421, 5.035, 23.387], [0.715, 9.003, 18.748], [2.666, 2.632, 21.376], [0.926, 5.032, 23.391], [9.668, 7.886, 21.376], [6.175, 0.109, 21.564], [10.038, 6.37, 17.364], [0.96, 6.618, 19.669], [5.024, 5.969, 15.195], [2.496, 2.732, 19.326], [7.917, 6.932, 19.743], [8.06, 3.349, 18.294], [6.176, 9.137, 22.954], [6.169, 2.635, 21.373], [6.334, 2.701, 19.243], [7.921, 5.036, 23.391], [9.562, 2.395, 19.216], [3.906, 4.182, 14.04], [0.916, 2.59, 23.332], [9.67, 3.886, 22.966], [6.165, 7.954, 19.197], [6.175, 5.356, 21.572], [5.862, 1.712, 17.538], [7.923, 6.475, 21.861], [2.775, 1.679, 17.621], [3.077, -0.212, 11.972], [2.677, 9.134, 22.954], [0.927, 6.469, 21.859], [10.062, 5.542, 15.29], [2.892, 9.638, 17.65], [2.682, 7.881, 21.369], [7.916, 2.593, 23.334], [4.43, 7.842, 23.327], [9.675, 5.36, 21.579], [2.702, 8.161, 19.128], [4.423, 1.223, 21.854], [1.285, 5.394, 17.973], [2.981, 4.51, 18.747], [4.046, 4.157, 16.351], [0.62, 3.726, 18.92], [0.932, 7.84, 23.326], [0.985, 1.304, 19.668], [2.675, 5.354, 21.569], [9.674, 9.138, 22.959], [6.648, 3.61, 15.022], [4.427, 6.796, 19.67], [0.924, 10.281, 23.385], [6.354, 6.863, 13.972], [4.506, 0.255, 18.142], [7.879, 5.738, 14.821], [2.671, 0.106, 21.565], [0.922, 1.222, 21.858], [2.672, 3.885, 22.962], [4.382, 1.61, 19.699], [6.176, 7.884, 21.369], [5.986, 6.947, 17.583], [7.88, 1.365, 19.834], [4.971, 6.052, 12.386], [8.493, 8.865, 17.93], [4.968, 0.968, 12.602], [1.916, 9.599, 11.961], [2.286, 2.572, 15.416], [9.393, 9.495, 13.82], [4.43, 4.748, 15.206], [8.151, 4.14, 12.204], [0.112, 7.267, 14.512], [3.616, 0.777, 12.79], [7.801, 2.09, 16.4], [6.311, 9.632, 17.745], [9.502, 3.914, 12.526], [7.587, 9.561, 17.245], [2.917, 1.551, 13.6], [7.716, 4.388, 15.107], [8.922, 3.85, 15.598], [4.499, 9.305, 19.517]]}, "notes_on_the_results": {"known_limit": "Where our DFT code holds a lanthanide's 4f shell in the core, it uses pslibrary's PAW files with an added f projector. That projector was set by agreement with VASP, so a repeat in VASP isn't wholly independent. "}, "run_times": ["melt and quench of 2 cells with the learned potential PET-MAD, 64 runs (164 atoms): 2,184 to 7,458 s each on 4 vCPUs (AMD EPYC, Intel Xeon).", "r²SCAN relaxation in our DFT code, 128 runs (164 atoms): 127 to 865 s each on 16 vCPUs (AMD EPYC, Intel Xeon).", "HSE06 single point in our DFT code, 4 runs (164 atoms): 640 to 742 s each on 16 vCPUs (AMD EPYC, Intel Xeon)."]}